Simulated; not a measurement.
{"formula": "RbTl2TaF8", "space_group": "P2/m", "property": "refractive index and optical absorption", "method": {"name": "r²SCAN by independent particles, moved to HSE06's gap, without excitons, local fields, phonons or spin–orbit coupling", "program": "dft", "known_error": "In our tests on 54 crystals with direct gaps over 1.2 eV, it missed the refractive index measured below the gap by 3% on average, while Abbe numbers were about a quarter too high, and absorption near the edge was often only half the measured."}, "notes": ["If p, d or f levels of Tl form a band edge, spin–orbit coupling mixes them, which can brighten a weak or forbidden transition, though not one that parity forbids, and can shrink the spread between polarisations.", "The onsets share the error of HSE06's gap. We have no test on such crystals, and in our tests on other compounds of early transition metals HSE06 was usually wider than the measured gap, mostly an edge of absorption, by 0.4 to 1.0 eV.", "In our tests on five halides of Tl or Pb, HSE06's gap with the coupling was 0.4 to 1.0 eV narrower than the measured one.", "Coordinates of k are in the reciprocal axes of the conventional cell.", "The remaining notes are on the crystal's structure and ground state.", "The gap of a halide in r²SCAN is typically 25 to 35% too narrow, by our tests."], "caution": "Some of these results are doubtful; see the notes after them.", "structure": {"cell": {"a": 4.775, "b": 8.154, "c": 6.621, "beta": 94.86}, "sites": [["Rb", "1a", 0, 0, 0], ["Tl", "2l", 0.5, 0.235, 0.5], ["Ta", "1b", 0, 0.5, 0], ["F", "2m", 0.4831, 0, 0.2719], ["F", "2n", 0.3488, 0.5, 0.1598], ["F", "4o", 0.1203, 0.3303, 0.8272]], "relaxed_in": "r²SCAN", "starting_structure": "a calculated one from the Alexandria database"}, "values": {"refractive_index_at_long_wavelengths": 1.59, "electronic_permittivity": 2.54, "refractive_index_at_589_nm": 1.62, "refractive_index_at_589_nm_by_polarisation": {"at 37° from a": 1.59, "at 42° from c": 1.62, "along b": 1.64}, "birefringence_at_long_wavelengths": 0.048, "birefringence_at_589_nm": 0.052, "abbe_number": 32, "onset_of_direct_absorption_at_1_per_μm_eV": 4.49, "onset_above_band_gap_eV": 0.26, "onset_of_direct_absorption_at_10_per_μm_eV": 5.34, "direct_absorption_at_589_nm_per_μm": 0, "efficiency_of_an_ideal_solar_cell_0.5_μm_thick_by_direct_absorption_percent": 0.0}, "ground_state": {"method": "r²SCAN", "program": "dft", "energy_above_hull_meV_per_atom": 87, "magnetic_order": "none"}, "notes_on_the_results": {"notes": ["Every transition is moved up by 0.74 eV, which makes the least direct gap 4.27 eV, as in HSE06. The band gap in HSE06 is 4.22 eV, and without phonons nothing is absorbed between the two.", "The transition across r²SCAN's least direct gap, at the zone-boundary point k = (0.5, 0, 0), is forbidden or nearly so: its Kane energy 2|p|²/m is under 0.01 eV. The first transition at that point whose mean Kane energy is 1 eV or more lies 1.19 eV higher.", "Some polarisation reaches 1 per μm at 4.45 eV, and at 4.62 eV all of them do, a spread of 0.16 eV. The first polarisation lies along b and the last at 36° from c, 90° apart.", "Up to 11 eV, the mean ε₂, smoothed by 0.1 eV, has 6 peaks, of which the lowest in energy and the most prominent are 0.47 at 4.8 eV, 1.6 at 6.8 eV, 3.7 at 8.0 eV and 3.8 at 8.7 eV.", "Spin–orbit coupling, which is left out, narrows the least direct gap by 0.08 eV, and may move the onsets by as much."]}, "run_times": {"this_property": ["HSE06 single point with band energies (12 atoms, 24 k-points, bands at 6 k-points): 11 s on 16 vCPUs (Intel Xeon).", "r²SCAN single point with independent-particle optics (12 atoms, 72 k-points, 36-point k-mesh for the optics, 106 bands, k·p interpolation between the k-points): 41 s on 4 vCPUs (AMD EPYC).", "r²SCAN single point with independent-particle optics (12 atoms, 72 k-points, 1 k-point for the optics, 31 empty bands): 13 s on 4 vCPUs (AMD EPYC).", "Together these used 6.5 vCPU-minutes."]}}